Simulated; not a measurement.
{"formula": "HfRhPtCu", "space_group": "Pmmm", "property": "electric field gradients and quadrupole couplings", "method": {"name": "r²SCAN", "program": "dft", "known_error": "These runs use's own PAW data, which differ from the ground state's."}, "notes": ["The gradients are for atoms at rest. Vzz is the tensor's principal value of largest size. A coupling is the size of eQVzz/h, for the isotope's tabulated quadrupole moment Q (Stone, IAEA, INDC(NDS)-0833, 2021).", "Spin–orbit coupling is left out, which can move the gradients at and beside Hf and Pt. In our tests it moved some heavy elements' by next to nothing, and Bi's in Bi₂Se₃ by over half.", "We haven't compared a gradient at Pt with measurement, so the known error doesn't cover it."], "caution": "Some of these results are doubtful; see the notes after them.", "values": {"sites": {"Hf": {"Vzz_1e21_V_per_m2": -5.28, "asymmetry": 0.9, "isotope": "177Hf", "quadrupole_coupling_size_MHz": 430, "highest_NQR_line_MHz": 84.2}, "Rh": {"Vzz_1e21_V_per_m2": -9.55, "asymmetry": 0.69}, "Pt": {"Vzz_1e21_V_per_m2": 20.8, "asymmetry": 0.46, "Vzz_axis": "along a"}, "Cu": {"Vzz_1e21_V_per_m2": -3.02, "asymmetry": 0.09, "isotope": "63Cu", "quadrupole_coupling_size_MHz": 16.1, "highest_NQR_line_MHz": 8.06}}}, "structure": {"cell": {"a": 3.669, "b": 3.957, "c": 4.122}, "sites": [["Hf", "1a", 0, 0, 0], ["Rh", "1f", 0.5, 0.5, 0], ["Pt", "1d", 0.5, 0, 0.5], ["Cu", "1g", 0, 0.5, 0.5]], "relaxed_in": "r²SCAN", "starting_structure": "a calculated one from the Alexandria database"}, "ground_state": {"method": "r²SCAN", "program": "dft", "energy_above_hull_meV_per_atom": 0, "magnetic_order": "none"}, "notes_on_the_results": {"notes": ["By Löwdin's projections in the DFT code, Pt's d orbitals hold 8.99 electrons, and dxy + dx²−y² − (dxz + dyz)/2 − dz² is 0.00, with z along the axis of Vzz. These counts move charge from anions to cations, so they compare only between sites with like neighbours, and to about 0.03 electron. A positive imbalance makes Vzz more positive, but uneven p orbitals, which aren't counted, often outweigh it.", "The gradient at Pt is what is left of large parts that cancel.", "At Hf, Rh and Cu, a coarser mesh of k-points may change the gradient by up to a quarter, or by 0.04 × 10²¹ V/m² where it is small.", "Where the asymmetry is near 1, Vzz's sign and axis say little."]}, "run_times": {"this_property": ["r²SCAN single point with electric field gradients (4 atoms, 15,960 k-points): 83 s on 16 vCPUs (Intel Xeon).", "r²SCAN single point with electric field gradients on a coarser k-mesh as a check (4 atoms, 6,272 k-points): 2.6 min on 4 vCPUs (Intel Xeon).", "r²SCAN single point (4 atoms, 3,432 k-points): 53 s on 4 vCPUs (AMD EPYC).", "Together these used 36 vCPU-minutes."]}}